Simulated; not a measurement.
{"formula": "Tl2Cd2(SO4)3", "space_group": "P2_12_12_1", "property": "effective masses", "method": {"name": "r²SCAN without spin–orbit coupling or phonons, as the bare bands' conductivity masses, averaged over each edge's carriers at 300 K", "program": "The DFT code and BoltzTraP2 26.3.1"}, "notes": ["A carrier's mass is the harmonic mean over directions.", "The distance to the next band is the least at one k-point, among the states within 0.1 eV of the edge.", "Spin–orbit coupling on its heavy atoms can change the masses markedly.", "Coordinates of k are in the reciprocal axes of the conventional cell.", "The remaining notes are on the crystal's structure and ground state.", "The gap in r²SCAN is typically 20 to 30% too narrow, by our tests.", "With spin–orbit coupling a gap in r²SCAN is usually too narrow, so it needn't be nearer the real one than the gap without."], "caution": "Some of these results are doubtful; see the notes after them.", "structure": {"cell": {"a": 10.342, "b": 10.356, "c": 10.456}, "sites": [["Tl", "4a", 0.059, 0.0373, 0.0519], ["Tl", "4a", 0.1872, 0.3292, 0.6828], ["Cd", "4a", 0.0775, 0.8972, 0.4043], ["Cd", "4a", 0.1682, 0.6856, 0.8414], ["S", "4a", 0.0265, 0.2134, 0.3732], ["S", "4a", 0.1332, 0.994, 0.7119], ["S", "4a", 0.2402, 0.381, 0.0074], ["O", "4a", 0.0067, 0.582, 0.1742], ["O", "4a", 0.0244, 0.3063, 0.2666], ["O", "4a", 0.0269, 0.0866, 0.6928], ["O", "4a", 0.0698, 0.7541, 0.0299], ["O", "4a", 0.0865, 0.8849, 0.7916], ["O", "4a", 0.1074, 0.3292, 0.9941], ["O", "4a", 0.1581, 0.2119, 0.4301], ["O", "4a", 0.171, 0.6991, 0.4291], ["O", "4a", 0.1798, 0.9436, 0.587], ["O", "4a", 0.2167, 0.6162, 0.6419], ["O", "4a", 0.2421, 0.0605, 0.7753], ["O", "4a", 0.2473, 0.515, 0.957]], "relaxed_in": "r²SCAN", "starting_structure": "a measured one from the Crystallography Open Database"}, "values": {"electron_mass_mₑ": 3.4, "electron_masses_by_direction_mₑ": {"along a": 3.3, "along c": 3.4, "along b": 3.5}, "electron_density_of_states_mass_mₑ": 5.3, "effective_density_of_conduction_states_at_300_K_per_cm3": 3e+20, "conduction_bottom_at": "Γ", "distance_to_the_next_conduction_band_eV": 0.0, "hole_mass_mₑ": 13, "hole_masses_by_direction_mₑ": {"along c": 12, "along a": 13, "along b": 16}, "hole_density_of_states_mass_mₑ": 13, "effective_density_of_valence_states_at_300_K_per_cm3": 1.1e+21, "valence_top_at": "near k = (0.5, 0.11, 0)", "distance_to_the_next_valence_band_eV": 0.0}, "ground_state": {"method": "r²SCAN", "program": "dft", "energy_above_hull_meV_per_atom": 0, "magnetic_order": "none"}, "notes_on_the_results": {"notes": ["HSE06 puts the conduction bottom at zone-boundary point k = (0.5, 0.5, 0.5), so the electrons' masses may differ from these.", "HSE06 puts the valence top at zone-boundary point k = (0.5, 0, 0), so the holes' masses may differ from these.", "With spin–orbit coupling the conduction bottom is at a point near k = (0.5, 0.42, 0.5), so the electrons' masses may differ from these.", "The remaining notes are on the crystal's structure and ground state.", "The ground state's band edges weren't searched for again with spin–orbit coupling, so its gap with that may be too wide."], "on_the_method": {"known_error": "We have no test on bands as narrow as its electrons' and holes', whose masses depend strongly on the functional, and whose real carriers often hop as small polarons."}}, "run_times": {"this_property": ["r²SCAN single point with band energies, 7 runs (76 atoms, 3×3×3 k-mesh): from 21 s (bands at 2 k-points) to 24 min (bands at 320 k-points) on 16 vCPUs, summing to 47 min.", "BoltzTraP2, band interpolation and Boltzmann transport (76 atoms, 32 bands, 584 irreducible k-points): 17 s on 4 vCPUs (Intel Xeon).", "Together these used 13 vCPU-hours."]}}